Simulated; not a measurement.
{"series": "Ions by the loss of Br from AlHₙBr, in the gas", "what_changes": "the number of H ligands, n", "about": "These values are gathered from the members' own records, and the series may have further members that aren't given here. A pair of members is compared in the methods that have both. The methods disagree on it if two put it in opposite orders, each by more than any stated margin, and it's otherwise too close to tell if one is within that margin. Signs are counted likewise. A percentage is null where the mean size is within the margin. Agreement between methods doesn't show that they're right.", "quantities": [{"quantity": "the threshold at 0 K of dissociative attachment, with the electron on what is lost, in eV", "methods_and_checks": ["A threshold is the least energy that an electron has to bring for the parts at rest, with no barrier or resonance calculated, and a negative one means that the step gives out energy. Single points in PySCF, in a triple-zeta basis with diffuse functions (quadruple zeta for CCSD(T)), on ωB97X-D3(BJ) structures, with a shared spin–orbit shift and, unless the value is vertical, zero-point energy. A member may never have been made. Each ion has the lowest form that any start reached. Other isomers weren't searched for, and may lie lower. Thresholds of attachment aren't checked against measurements."], "members": [{"member": "e⁻ + AlBr → Al + Br⁻", "ωB97M-V": 1.3, "PBE0-D3(BJ)": 1.19, "r²SCAN-D4": 1.17, "B2GP-PLYP-D3(BJ)": 1.25, "CCSD(T)": 1.2}, {"member": "e⁻ + AlHBr → AlH + Br⁻", "ωB97M-V": -0.46, "PBE0-D3(BJ)": -0.14, "r²SCAN-D4": 0.02, "B2GP-PLYP-D3(BJ)": -0.24, "CCSD(T)": -0.35}, {"member": "e⁻ + AlH2Br → AlH2 + Br⁻", "ωB97M-V": 1.2, "PBE0-D3(BJ)": 1.07, "r²SCAN-D4": 1.05, "B2GP-PLYP-D3(BJ)": 1.16, "CCSD(T)": 1.16}], "agreement": {"margin": 0.05, "all methods": {"on_each_member's_sign": {"agree": 2, "disagree": 0, "too_close_to_tell": 1}, "on_each_pair's_order": {"agree": 2, "disagree": 0, "too_close_to_tell": 1}}, "PBE0-D3(BJ) against ωB97M-V": {"on_each_member's_sign": {"agree": 3, "disagree": 0}, "on_each_pair's_order": {"agree": 3, "disagree": 0}, "mean_difference": 0.0267, "mean_absolute_difference_as_percent_of_the_mean_size": 18.9, "mean_absolute_difference_in_changes_between_members_as_percent_of_their_mean_size": 25.6}, "r²SCAN-D4 against ωB97M-V": {"on_each_member's_sign": {"agree": 2, "disagree": 0, "too_close_to_tell": 1}, "on_each_pair's_order": {"agree": 3, "disagree": 0}, "mean_difference": 0.0667, "mean_absolute_difference_as_percent_of_the_mean_size": 25.7, "mean_absolute_difference_in_changes_between_members_as_percent_of_their_mean_size": 35.8}, "B2GP-PLYP-D3(BJ) against ωB97M-V": {"on_each_member's_sign": {"agree": 3, "disagree": 0}, "on_each_pair's_order": {"agree": 3, "disagree": 0}, "mean_difference": 0.0433, "mean_absolute_difference_as_percent_of_the_mean_size": 10.5, "mean_absolute_difference_in_changes_between_members_as_percent_of_their_mean_size": 15.3}, "CCSD(T) against ωB97M-V": {"on_each_member's_sign": {"agree": 3, "disagree": 0}, "on_each_pair's_order": {"agree": 2, "disagree": 0, "too_close_to_tell": 1}, "mean_difference": -0.01, "mean_absolute_difference_as_percent_of_the_mean_size": 8.4, "mean_absolute_difference_in_changes_between_members_as_percent_of_their_mean_size": 11.9}}}, {"quantity": "the threshold at 0 K of dissociative ionisation, in eV", "methods_and_checks": ["A threshold is the least energy that an electron has to bring for the parts at rest, with no barrier or resonance calculated, and a negative one means that the step gives out energy. Single points in PySCF, in a triple-zeta basis with diffuse functions (quadruple zeta for CCSD(T)), on ωB97X-D3(BJ) structures, with a shared spin–orbit shift and, unless the value is vertical, zero-point energy. A member may never have been made. Each ion has the lowest form that any start reached. Other isomers weren't searched for, and may lie lower. The check that follows covers only the members that are marked as within it. On 16 measured thresholds of dissociative ionisation (of halomethanes, three hydrides and three carbonyls), ωB97M-V is off by a mean of 0.25 eV (2.1%), which passes the limit of 3% that was set beforehand, as do its trends."], "members": [{"member": "e⁻ + AlBr → Al⁺ + Br + 2 e⁻", "ωB97M-V": 10.19, "PBE0-D3(BJ)": 10.53, "r²SCAN-D4": 10.65, "B2GP-PLYP-D3(BJ)": 10.36, "CCSD(T)": 10.43}, {"member": "e⁻ + AlHBr → AlH⁺ + Br + 2 e⁻", "ωB97M-V": 10.98, "PBE0-D3(BJ)": 11.25, "r²SCAN-D4": 11.36, "B2GP-PLYP-D3(BJ)": 11.11, "CCSD(T)": 11.19}, {"member": "e⁻ + AlH2Br → AlH2⁺ + Br + 2 e⁻", "ωB97M-V": 11.4, "PBE0-D3(BJ)": 11.55, "r²SCAN-D4": 11.67, "B2GP-PLYP-D3(BJ)": 11.45, "CCSD(T)": 11.52}], "agreement": {"margin": 0.05, "all methods": {"on_each_member's_sign": {"agree": 3, "disagree": 0}, "on_each_pair's_order": {"agree": 3, "disagree": 0}}, "PBE0-D3(BJ) against ωB97M-V": {"on_each_member's_sign": {"agree": 3, "disagree": 0}, "on_each_pair's_order": {"agree": 3, "disagree": 0}, "mean_difference": 0.253, "mean_absolute_difference_as_percent_of_the_mean_size": 2.3, "mean_absolute_difference_in_changes_between_members_as_percent_of_their_mean_size": 15.7}, "r²SCAN-D4 against ωB97M-V": {"on_each_member's_sign": {"agree": 3, "disagree": 0}, "on_each_pair's_order": {"agree": 3, "disagree": 0}, "mean_difference": 0.37, "mean_absolute_difference_as_percent_of_the_mean_size": 3.4, "mean_absolute_difference_in_changes_between_members_as_percent_of_their_mean_size": 15.7}, "B2GP-PLYP-D3(BJ) against ωB97M-V": {"on_each_member's_sign": {"agree": 3, "disagree": 0}, "on_each_pair's_order": {"agree": 3, "disagree": 0}, "mean_difference": 0.117, "mean_absolute_difference_as_percent_of_the_mean_size": 1.1, "mean_absolute_difference_in_changes_between_members_as_percent_of_their_mean_size": 9.9}, "CCSD(T) against ωB97M-V": {"on_each_member's_sign": {"agree": 3, "disagree": 0}, "on_each_pair's_order": {"agree": 3, "disagree": 0}, "mean_difference": 0.19, "mean_absolute_difference_as_percent_of_the_mean_size": 1.8, "mean_absolute_difference_in_changes_between_members_as_percent_of_their_mean_size": 9.9}}}, {"quantity": "the threshold at 0 K of dissociative attachment, with the electron on what remains, in eV", "methods_and_checks": ["A threshold is the least energy that an electron has to bring for the parts at rest, with no barrier or resonance calculated, and a negative one means that the step gives out energy. Single points in PySCF, in a triple-zeta basis with diffuse functions (quadruple zeta for CCSD(T)), on ωB97X-D3(BJ) structures, with a shared spin–orbit shift and, unless the value is vertical, zero-point energy. A member may never have been made. Each ion has the lowest form that any start reached. Other isomers weren't searched for, and may lie lower. Thresholds of attachment aren't checked against measurements."], "members": [{"member": "e⁻ + AlBr → Al⁻ + Br", "ωB97M-V": 4.21, "PBE0-D3(BJ)": 3.94, "r²SCAN-D4": 3.91, "B2GP-PLYP-D3(BJ)": 4.18, "CCSD(T)": 4.03}, {"member": "e⁻ + AlHBr → AlH⁻ + Br", "ωB97M-V": 2.72, "PBE0-D3(BJ)": 2.8, "r²SCAN-D4": 2.92, "B2GP-PLYP-D3(BJ)": 2.88, "CCSD(T)": 2.7}, {"member": "e⁻ + AlH2Br → AlH2⁻ + Br", "ωB97M-V": 3.32, "PBE0-D3(BJ)": 3.34, "r²SCAN-D4": 3.45, "B2GP-PLYP-D3(BJ)": 3.47, "CCSD(T)": 3.31}], "agreement": {"margin": 0.05, "all methods": {"on_each_member's_sign": {"agree": 3, "disagree": 0}, "on_each_pair's_order": {"agree": 3, "disagree": 0}}, "PBE0-D3(BJ) against ωB97M-V": {"on_each_member's_sign": {"agree": 3, "disagree": 0}, "on_each_pair's_order": {"agree": 3, "disagree": 0}, "mean_difference": -0.0567, "mean_absolute_difference_as_percent_of_the_mean_size": 3.6, "mean_absolute_difference_in_changes_between_members_as_percent_of_their_mean_size": 23.5}, "r²SCAN-D4 against ωB97M-V": {"on_each_member's_sign": {"agree": 3, "disagree": 0}, "on_each_pair's_order": {"agree": 3, "disagree": 0}, "mean_difference": 0.01, "mean_absolute_difference_as_percent_of_the_mean_size": 6.1, "mean_absolute_difference_in_changes_between_members_as_percent_of_their_mean_size": 33.6}, "B2GP-PLYP-D3(BJ) against ωB97M-V": {"on_each_member's_sign": {"agree": 3, "disagree": 0}, "on_each_pair's_order": {"agree": 3, "disagree": 0}, "mean_difference": 0.0933, "mean_absolute_difference_as_percent_of_the_mean_size": 3.3, "mean_absolute_difference_in_changes_between_members_as_percent_of_their_mean_size": 12.8}, "CCSD(T) against ωB97M-V": {"on_each_member's_sign": {"agree": 3, "disagree": 0}, "on_each_pair's_order": {"agree": 3, "disagree": 0}, "mean_difference": -0.07, "mean_absolute_difference_as_percent_of_the_mean_size": 2.0, "mean_absolute_difference_in_changes_between_members_as_percent_of_their_mean_size": 11.4}}}]}